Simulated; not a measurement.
{"material": "monolayer WSi₂N₄ on Fe(110)", "family": "contacts to monolayer semiconductors", "design": {"channel": "WSi2N4", "contact": "Fe", "face": null}, "system": "monolayer WSi₂N₄ on Fe(110)", "channel": "WSi₂N₄", "contact": "Fe", "contact_structure": "bcc", "contact_face": "(110)", "method": "One unstrained sheet on a slab of the contact, relaxed in r²SCAN+rVV10 by our DFT code, with 0.1 eV of Gaussian smearing, from a structure that the learned potential PET-MAD had chosen and relaxed. The free sheet's HSE06 band edges, with spin–orbit shifts from r²SCAN in VASP, are placed by the electrostatic potential at the sheet's innermost atoms. The values are the cells' weighted mean.", "check_against_measurements": {"summary": "Against published spectra of 18 monolayers on clean conductors (such as those of Bruix et al.), hole barriers were 0.20 eV off (root mean square, and 0.64 at worst), and the change from one channel to another 0.13 eV off, while three monolayer transistors' electron barriers (Xing et al. and Liu et al.) were 0.16 to 0.63 eV under the calculated ones. The change from one contact to another is much less sure: in those spectra it was 0.23 eV off, no better than predicting no change (0.20), and in devices, mostly of thicker flakes that were calculated as one sheet, it was 0.34 eV off against 0.42, a gain that rests on one laboratory's series, with only 5 of 14 large calculated changes measured at half their size or more. One more measured contact gave no result, as its relaxation didn't settle. A later comparison, with one spectrum each of MoSSe, WSSe, PtTe₂, phosphorene, arsenene and PbI₂ (such as that of Sakano et al.), was worse: their hole barriers were 0.38 eV off (0.73 for phosphorene), and a change of channel 0.41 eV, against 0.73 for predicting none. Beyond those, only the dichalcogenides of Mo and W, PtSe₂, InSe and GaSe were compared. The other properties, the metallic compounds and most of the other contacts weren't.", "properties": {"electron barrier": {"bar": "missed, with an error of 0.23 eV in a change of contact in spectra, against 0.20 for predicting no change, though it met the bar in devices and, over all the spectra, for a change of channel", "least_change_taken_as_resolved": "0.45 eV"}, "hole barrier": {"bar": "missed, with an error of 0.23 eV in a change of contact in spectra, against 0.20 for predicting no change, though it met the bar in devices and, over all the spectra, for a change of channel", "least_change_taken_as_resolved": "0.45 eV"}}, "failed": {"a barrier's change between two contacts, against spectra": "an error in a change of 0.23 eV, against a bar of 0.40 and 0.20 for predicting no change, though it beat that against devices"}}, "limits": "This is an ideal, clean and static contact to an undoped sheet, unlike a metal that is evaporated straight onto one. The free sheet's edges are moved rigidly, which leaves out the contact's screening of the gap and the mixing of their states. Barriers read from transistors can be far lower. Only pure Fe, Co and Ni have spin, and no charge density wave is looked for, though a contact's free top layer can relax into one. The sheet can shift one thin slab's work function by up to about 0.3 eV.", "definitions": "The electron barrier is the sheet's conduction edge less the Fermi level, and the hole barrier the Fermi level less its valence edge. The spacing is between the two facing planes of atoms. The work of separation parts the two without letting either relax.", "free_sheet": {"structure": "MoSi₂N₄ type (α₁)", "lattice_A": [2.892, 2.892], "ionisation_energy_eV": 5.548, "electron_affinity_eV": 2.854}, "values": {"electron_barrier_eV": 0.936, "hole_barrier_eV": 1.758, "work_function_of_slab_underside_eV": 4.802, "vacuum_level_change_on_adding_sheet_eV": -1.01, "rigid_work_of_separation_J_per_m2": 0.443, "spacing_between_outer_planes_A": 3.178}, "cells": [{"contact_thickness": "5 planes", "contact_strains": [0.0331, 0.0122], "area_A2": 36.21, "weight": 0.5, "values": {"electron_barrier_eV": 0.936, "hole_barrier_eV": 1.758, "work_function_of_slab_underside_eV": 4.81, "vacuum_level_change_on_adding_sheet_eV": -1.02, "rigid_work_of_separation_J_per_m2": 0.444, "spacing_between_outer_planes_A": 3.173}, "largest_force_eV_per_A": 0.021, "structure_from_learned_potential": {"cell_A": [[0.0, 5.009, 0.0], [-7.23, -2.504, 0.0], [0.0, 0.0, 30.069]], "symbols": ["W", "N", "Si", "N", "N", "Si", "N", "W", "N", "Si", "N", "N", "Si", "N", "W", "N", "Si", "N", "N", "Si", "N", "W", "N", "Si", "N", "N", "Si", "N", "W", "N", "Si", "N", "N", "Si", "N", "Fe", "Fe", "Fe", "Fe", "Fe", "Fe", "Fe", "Fe", "Fe", "Fe", "Fe", "Fe", "Fe", "Fe", "Fe", "Fe", "Fe", "Fe", "Fe", "Fe", "Fe", "Fe", "Fe", "Fe", "Fe", "Fe", "Fe", "Fe", "Fe", "Fe"], "positions_A": [[-9.078, 0.194, 19.561], [-9.077, 1.863, 20.831], [-9.077, 1.862, 22.561], [-7.632, 1.028, 23.067], [-9.075, 1.867, 18.287], [-9.077, 1.873, 16.595], [-7.626, 1.055, 16.046], [-6.186, 0.192, 19.567], [-6.189, 1.863, 20.834], [-6.187, 1.863, 22.563], [-4.739, 1.03, 23.068], [-6.181, 1.858, 18.295], [-6.178, 1.853, 16.608], [-4.75, 1.006, 16.041], [-7.632, 2.701, 19.564], [-7.634, 4.368, 20.828], [-7.632, 4.367, 22.56], [-6.186, 3.534, 23.067], [-7.629, 4.372, 18.266], [-7.632, 4.367, 16.563], [-6.161, 3.511, 16.063], [-3.294, 0.195, 19.57], [-3.292, 1.865, 20.834], [-3.294, 1.863, 22.563], [-1.847, 1.028, 23.066], [-3.309, 1.863, 18.29], [-3.313, 1.861, 16.598], [-1.88, 1.039, 16.062], [-4.741, 2.699, 19.574], [-4.741, 4.369, 20.836], [-4.74, 4.368, 22.565], [-3.293, 3.534, 23.068], [-4.736, 4.367, 18.29], [-4.729, 4.358, 16.596], [-3.279, 3.528, 16.07], [-4.948, 0.639, 13.935], [-2.402, 0.952, 13.985], [-0.306, 2.041, 13.801], [-5.619, -1.879, 13.999], [-3.117, -1.358, 14.012], [-0.414, -0.697, 13.995], [-6.025, 1.67, 12.177], [-3.615, 2.504, 12.177], [-1.205, 3.339, 12.177], [-6.025, -0.835, 12.177], [-3.615, 0.0, 12.177], [-1.205, 0.835, 12.177], [0.0, 0.0, 10.419], [-4.82, -1.67, 10.419], [-2.41, -0.835, 10.419], [0.0, 2.504, 10.419], [-4.82, 0.835, 10.419], [-2.41, 1.67, 10.419], [-1.205, 0.835, 8.644], [-6.025, -0.835, 8.644], [-3.615, 0.0, 8.644], [-1.205, 3.339, 8.644], [-6.025, 1.67, 8.644], [-3.615, 2.504, 8.644], [-2.41, 1.67, 7.0], [0.0, 2.504, 7.0], [-4.82, 0.835, 7.0], [-2.41, 4.174, 7.0], [0.0, 5.009, 7.0], [-4.82, 3.339, 7.0]]}, "structure_after_dft": {"cell_A": [[0.0, 5.009, 0.0], [-7.23, -2.504, 0.0], [0.0, 0.0, 30.069]], "symbols": ["W", "N", "Si", "N", "N", "Si", "N", "W", "N", "Si", "N", "N", "Si", "N", "W", "N", "Si", "N", "N", "Si", "N", "W", "N", "Si", "N", "N", "Si", "N", "W", "N", "Si", "N", "N", "Si", "N", "Fe", "Fe", "Fe", "Fe", "Fe", "Fe", "Fe", "Fe", "Fe", "Fe", "Fe", "Fe", "Fe", "Fe", "Fe", "Fe", "Fe", "Fe", "Fe", "Fe", "Fe", "Fe", "Fe", "Fe", "Fe", "Fe", "Fe", "Fe", "Fe", "Fe"], "positions_A": [[-9.099, 0.437, 20.242], [-9.099, 2.106, 21.493], [-9.099, 2.106, 23.227], [-7.653, 1.272, 23.721], [-9.098, 2.107, 18.991], [-9.098, 2.108, 17.257], [-7.651, 1.272, 16.771], [-6.207, 0.437, 20.242], [-6.207, 2.106, 21.493], [-6.207, 2.106, 23.227], [-4.761, 1.272, 23.721], [-6.206, 2.105, 18.991], [-6.206, 2.105, 17.256], [-4.761, 1.27, 16.766], [-7.652, 2.941, 20.242], [-7.653, 4.611, 21.493], [-7.653, 4.611, 23.227], [-6.207, 3.776, 23.721], [-7.654, 4.611, 18.992], [-7.654, 4.611, 17.259], [-6.208, 3.774, 16.775], [-3.315, 0.437, 20.242], [-3.315, 2.106, 21.493], [-3.315, 2.106, 23.227], [-1.869, 1.272, 23.721], [-3.316, 2.107, 18.99], [-3.316, 2.107, 17.255], [-1.871, 1.274, 16.768], [-4.761, 2.941, 20.242], [-4.761, 4.611, 21.493], [-4.761, 4.611, 23.227], [-3.315, 3.776, 23.721], [-4.761, 4.611, 18.99], [-4.76, 4.611, 17.256], [-3.313, 3.777, 16.77], [-4.794, 0.861, 13.614], [-2.36, 1.624, 13.619], [0.034, 2.499, 13.584], [-4.853, -1.638, 13.59], [-2.449, -0.864, 13.582], [-0.028, 0.007, 13.592], [-6.025, 1.67, 11.675], [-3.615, 2.504, 11.675], [-1.205, 3.339, 11.675], [-6.025, -0.835, 11.675], [-3.615, 0.0, 11.675], [-1.205, 0.835, 11.675], [0.0, 0.0, 9.704], [-4.82, -1.67, 9.704], [-2.41, -0.835, 9.704], [0.0, 2.504, 9.704], [-4.82, 0.835, 9.704], [-2.41, 1.67, 9.704], [-1.205, 0.835, 7.737], [-6.025, -0.835, 7.737], [-3.615, 0.0, 7.737], [-1.205, 3.339, 7.737], [-6.025, 1.67, 7.737], [-3.615, 2.504, 7.737], [-2.41, 1.67, 5.812], [0.0, 2.504, 5.812], [-4.82, 0.835, 5.812], [-2.41, 4.174, 5.812], [0.0, 5.009, 5.812], [-4.82, 3.339, 5.812]]}}, {"contact_thickness": "6 planes", "contact_strains": [0.0331, 0.0122], "area_A2": 36.21, "weight": 0.5, "values": {"electron_barrier_eV": 0.937, "hole_barrier_eV": 1.758, "work_function_of_slab_underside_eV": 4.794, "vacuum_level_change_on_adding_sheet_eV": -1.0, "rigid_work_of_separation_J_per_m2": 0.442, "spacing_between_outer_planes_A": 3.184}, "largest_force_eV_per_A": 0.024, "structure_from_learned_potential": {"cell_A": [[0.0, 5.009, 0.0], [-7.23, -2.504, 0.0], [0.0, 0.0, 31.817]], "symbols": ["W", "N", "Si", "N", "N", "Si", "N", "W", "N", "Si", "N", "N", "Si", "N", "W", "N", "Si", "N", "N", "Si", "N", "W", "N", "Si", "N", "N", "Si", "N", "W", "N", "Si", "N", "N", "Si", "N", "Fe", "Fe", "Fe", "Fe", "Fe", "Fe", "Fe", "Fe", "Fe", "Fe", "Fe", "Fe", "Fe", "Fe", "Fe", "Fe", "Fe", "Fe", "Fe", "Fe", "Fe", "Fe", "Fe", "Fe", "Fe", "Fe", "Fe", "Fe", "Fe", "Fe", "Fe", "Fe", "Fe", "Fe", "Fe", "Fe"], "positions_A": [[-9.093, 0.166, 21.31], [-9.092, 1.835, 22.579], [-9.093, 1.834, 24.309], [-7.648, 0.999, 24.815], [-9.09, 1.839, 20.036], [-9.092, 1.845, 18.343], [-7.64, 1.027, 17.793], [-6.201, 0.164, 21.315], [-6.205, 1.835, 22.582], [-6.203, 1.834, 24.311], [-4.755, 1.002, 24.817], [-6.196, 1.83, 20.043], [-6.193, 1.826, 18.356], [-4.765, 0.98, 17.788], [-7.646, 2.673, 21.312], [-7.649, 4.34, 22.576], [-7.648, 4.339, 24.308], [-6.202, 3.505, 24.815], [-7.644, 4.344, 20.015], [-7.647, 4.34, 18.313], [-6.176, 3.485, 17.813], [-3.309, 0.166, 21.318], [-3.308, 1.837, 22.582], [-3.309, 1.835, 24.311], [-1.863, 1.0, 24.814], [-3.324, 1.836, 20.038], [-3.327, 1.834, 18.346], [-1.893, 1.011, 17.812], [-4.756, 2.671, 21.323], [-4.756, 4.341, 22.584], [-4.756, 4.34, 24.313], [-3.309, 3.505, 24.816], [-4.751, 4.34, 20.038], [-4.743, 4.332, 18.344], [-3.293, 3.501, 17.818], [-4.958, 0.622, 15.685], [-2.406, 0.917, 15.736], [-0.325, 2.025, 15.55], [-5.646, -1.887, 15.748], [-3.148, -1.377, 15.759], [-0.422, -0.718, 15.742], [-6.025, 1.67, 13.914], [-3.615, 2.504, 13.914], [-1.205, 3.339, 13.914], [-6.025, -0.835, 13.914], [-3.615, 0.0, 13.914], [-1.205, 0.835, 13.914], [0.0, 0.0, 12.173], [-4.82, -1.67, 12.173], [-2.41, -0.835, 12.173], [0.0, 2.504, 12.173], [-4.82, 0.835, 12.173], [-2.41, 1.67, 12.173], [-1.205, 0.835, 10.411], [-6.025, -0.835, 10.411], [-3.615, 0.0, 10.411], [-1.205, 3.339, 10.411], [-6.025, 1.67, 10.411], [-3.615, 2.504, 10.411], [-2.41, 1.67, 8.647], [0.0, 2.504, 8.647], [-4.82, 0.835, 8.647], [-2.41, 4.174, 8.647], [0.0, 5.009, 8.647], [-4.82, 3.339, 8.647], [-3.615, 2.504, 7.0], [-1.205, 3.339, 7.0], [-6.025, 1.67, 7.0], [-3.615, 0.0, 7.0], [-1.205, 0.835, 7.0], [-6.025, -0.835, 7.0]]}, "structure_after_dft": {"cell_A": [[0.0, 5.009, 0.0], [-7.23, -2.504, 0.0], [0.0, 0.0, 31.817]], "symbols": ["W", "N", "Si", "N", "N", "Si", "N", "W", "N", "Si", "N", "N", "Si", "N", "W", "N", "Si", "N", "N", "Si", "N", "W", "N", "Si", "N", "N", "Si", "N", "W", "N", "Si", "N", "N", "Si", "N", "Fe", "Fe", "Fe", "Fe", "Fe", "Fe", "Fe", "Fe", "Fe", "Fe", "Fe", "Fe", "Fe", "Fe", "Fe", "Fe", "Fe", "Fe", "Fe", "Fe", "Fe", "Fe", "Fe", "Fe", "Fe", "Fe", "Fe", "Fe", "Fe", "Fe", "Fe", "Fe", "Fe", "Fe", "Fe", "Fe"], "positions_A": [[-9.235, 0.434, 22.069], [-9.234, 2.104, 23.32], [-9.234, 2.104, 25.054], [-7.788, 1.269, 25.547], [-9.234, 2.105, 20.818], [-9.234, 2.104, 19.086], [-7.786, 1.268, 18.6], [-6.342, 0.434, 22.07], [-6.342, 2.104, 23.32], [-6.342, 2.104, 25.054], [-4.896, 1.269, 25.547], [-6.341, 2.103, 20.819], [-6.341, 2.102, 19.084], [-4.896, 1.266, 18.593], [-7.788, 2.938, 22.07], [-7.789, 4.608, 23.32], [-7.788, 4.608, 25.054], [-6.342, 3.774, 25.547], [-7.789, 4.608, 20.82], [-7.789, 4.608, 19.087], [-6.344, 3.771, 18.603], [-3.451, 0.434, 22.069], [-3.451, 2.104, 23.32], [-3.451, 2.104, 25.054], [-2.005, 1.269, 25.547], [-3.451, 2.103, 20.817], [-3.451, 2.103, 19.082], [-2.006, 1.27, 18.596], [-4.896, 2.939, 22.069], [-4.896, 4.608, 23.32], [-4.896, 4.608, 25.054], [-3.451, 3.774, 25.547], [-4.897, 4.608, 20.818], [-4.896, 4.607, 19.084], [-3.449, 3.774, 18.599], [-4.816, 0.862, 15.442], [-2.382, 1.629, 15.436], [0.021, 2.5, 15.406], [-4.836, -1.642, 15.406], [-2.438, -0.864, 15.392], [-0.013, -0.0, 15.406], [-6.025, 1.67, 13.494], [-3.615, 2.504, 13.494], [-1.205, 3.339, 13.494], [-6.025, -0.835, 13.494], [-3.615, 0.0, 13.494], [-1.205, 0.835, 13.494], [0.0, 0.0, 11.514], [-4.82, -1.67, 11.514], [-2.41, -0.835, 11.514], [0.0, 2.504, 11.514], [-4.82, 0.835, 11.514], [-2.41, 1.67, 11.514], [-1.205, 0.835, 9.558], [-6.025, -0.835, 9.558], [-3.615, 0.0, 9.558], [-1.205, 3.339, 9.558], [-6.025, 1.67, 9.558], [-3.615, 2.504, 9.558], [-2.41, 1.67, 7.581], [0.0, 2.504, 7.581], [-4.82, 0.835, 7.581], [-2.41, 4.174, 7.581], [0.0, 5.009, 7.581], [-4.82, 3.339, 7.581], [-3.615, 2.504, 5.659], [-1.205, 3.339, 5.659], [-6.025, 1.67, 5.659], [-3.615, 0.0, 5.659], [-1.205, 0.835, 5.659], [-6.025, -0.835, 5.659]]}}], "run_times": ["starting structure from the learned potential PET-MAD, 2 runs (65 to 71 atoms): 77 to 98 s each on 16 vCPUs (AMD EPYC).", "r²SCAN+rVV10 relaxation in our DFT code, 2 runs (65 to 71 atoms): 1,345 to 1,508 s each on 60 vCPUs (AMD EPYC).", "r²SCAN+rVV10 single point in our DFT code, 2 runs (65 to 71 atoms): 441 to 987 s each on 60 vCPUs (AMD EPYC, Intel Xeon).", "r²SCAN+rVV10 single points on the whole and its two parts in our DFT code, 2 runs (65 to 71 atoms): 286 to 311 s each on 60 vCPUs (AMD EPYC, Intel Xeon)."]}